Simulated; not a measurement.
{"material": "Re(0001) on LiAlO₂(100) (γ-LiAlO₂ structure)", "family": "metal films on oxides and halides", "design": {"metal": "Re(0001)", "substrate": "LiAlO2(100)"}, "interface": "Re(0001) on LiAlO₂(100) (γ-LiAlO₂ structure)", "metal_structure": "hcp", "model": "A clean film on a clean face, at 0 K. It is strained to a common cell with at least six of its atoms to a layer, and never to a smaller one or a multiple of that, even where the two lattices match, so it usually meets the face at many different sites. The work of adhesion is the work to part them, or twice the metal's surface energy if that is less. The contact angle follows from it by the Young–Dupré equation.", "method": "r²SCAN+rVV10 with PAW, in the DFT code. The learned potential PET-MAD searched for the face's reconstruction and the film's placing, and DFT relaxed the lowest that it found, with the ceramic's lower half held and the film's outer layers rigid. There is no dipole correction. The search had left different reconstructions on the slab's top and its underside, and the film was laid on each. The first is the top's, and the second is the underside's, copied to the top. The work is counted from the more stable interface, which is the second, to the lower of the two bare slabs and of the two free films. The structures, the distances and the work before the sides relax are that interface's. The ceramic's surface energy is that of a slab with the lower of those two reconstructions on both sides, by r²SCAN+rVV10, with its own PAW datasets and a smooth cutoff centred on 540 eV. Each material's crystal, the ceramic's surface energy and the metal's were calculated once beforehand, and aren't among this design's timed runs. The crystals are from the DFT code, and a surface energy whose method isn't given above is from the DFT code.", "check_against_measurements": {"summary": "The work of adhesion was compared with published wetting, mostly read at second hand (Harding 1970, Ogino 1973, Li 1992, Gladkikh 2015, and others). Nearly all is of liquid drops, whose works were divided by 0.78, the median ratio of the liquids' measured tensions to the calculated surface energies. On 46 pairs, changes were 0.73 J/m² off, against 0.84 for predicting none, but changes of substrate alone were no better than predicting none, and Fe, Co and Ni on silica came out about 1 J/m² too low. So the least change is supported only for a change of metal. A single contact angle, fitted to all pairs, does better, at 0.60. Pairs that reacted in the laboratory were left out, though some are allowed here, such as Ti on MgO. The angle was not scored, and the height and the barrier are unchecked. Three pairs that were found later, on Y₂O₃ and BaTiO₃, were missed by 0.4 to 0.6 J/m², and leave those figures nearly as they are. Only 16 of the listed crystals were compared, so the rest are unchecked, as are films of Sb, Bi and compounds.", "properties": {"work of adhesion": {"bar": "missed, with an error in a change of 0.73 J/m² where at most 0.45 was allowed, and 73% of signs right where 80% were needed", "least_change_taken_as_resolved": "0.8 J/m²"}}, "failed": {"a work of adhesion's change between two substrates": "an error in a change of 0.68 J/m², against a bar of 0.45 and 0.60 for predicting no change"}}, "caution": "Some of these results are doubtful; see the notes after them.", "work_of_adhesion_J_per_m2": 1.02, "work_to_part_J_per_m2": 1.02, "work_to_part_before_sides_relax_J_per_m2": 2.45, "work_to_part_by_PET_MAD_J_per_m2": null, "given_back_as_sides_relax_J_per_m2": {"film": 0.27, "ceramic": 1.16}, "contact_angle_degrees": 133, "metal_surface_energy_J_per_m2": 3.21, "ceramic_surface_energy_mean_of_both_faces_J_per_m2": 1.15, "first_layer_above_highest_ceramic_atom_angstrom": 2.09, "first_layer_to_nearest_ceramic_atom": {"Re–O": {"least_angstrom": 2.06, "mean_angstrom": 2.84, "film_atoms": 15, "film_atoms_near_the_least": 3, "near_means_within_angstrom": 0.35}, "Re–Al": {"least_angstrom": 2.61, "mean_angstrom": 3.17, "film_atoms": 15, "film_atoms_near_the_least": 5, "near_means_within_angstrom": 0.35}, "Re–Li": {"least_angstrom": 2.74, "mean_angstrom": 3.27, "film_atoms": 15, "film_atoms_near_the_least": 5, "near_means_within_angstrom": 0.35}}, "in_the_top_angstrom_of_a_cell_of_the_bare_face": "4 O, 2 Li and 2 Al, for the reconstruction under the film", "area_angstrom2": 96.2, "film_principal_strains": [0.0079, -0.0305], "angle_as_laid_between_film_shortest_in_plane_bond_and_face_shortest_repeat_degrees": 8.6, "k_mesh": [3, 2, 1], "electron_barrier_with_HSE06_edges_eV": 2.74, "ceramic_HSE06_gap_on_its_mesh_eV": 6.6, "barrier_range_over_the_middle_atoms_eV": 0.62, "barrier_definition": "The bulk's HSE06 conduction edge, lined up on the electrostatic potential at the slab's middle atoms, less the slab's r²SCAN+rVV10 Fermi level. The range is the span of those atoms' line-ups. That span is between single sites of a thin, relaxed slab, and isn't the mean's error. In 173 test designs the innermost atoms alone moved the mean by at most about 0.25 eV.", "crystals": ["LiAlO₂ is indexed in P41212, with a = 5.143 Å, c = 6.233 Å, as DFT relaxed it. It started from the Crystallography Open Database's entry 4002659, which PET-MAD relaxed first."], "structure_relaxed_by_PET_MAD": {"cell_angstrom": [[5.143, 6.233, 0.0], [-10.285, 6.233, 0.0], [0.0, 0.0, 28.402]], "elements": ["O", "O", "O", "Al", "Al", "Al", "Li", "Li", "Li", "O", "O", "O", "O", "O", "O", "Li", "Li", "Li", "Al", "Al", "Al", "O", "O", "O", "O", "O", "O", "Al", "Al", "Al", "Li", "Li", "Li", "O", "O", "O", "O", "O", "O", "Li", "Li", "Li", "Al", "Al", "Al", "O", "O", "O", "O", "O", "O", "Al", "Al", "Al", "Li", "Li", "Li", "O", "O", "O", "O", "O", "O", "Li", "Li", "Li", "Al", "Al", "Al", "O", "O", "O", "O", "O", "O", "Al", "Al", "Al", "Li", "Li", "Li", "O", "O", "O", "O", "O", "O", "Li", "Li", "Li", "Al", "Al", "Al", "O", "O", "O", "Re", "Re", "Re", "Re", "Re", "Re", "Re", "Re", "Re", "Re", "Re", "Re", "Re", "Re", "Re", "Re", "Re", "Re", "Re", "Re", "Re", "Re", "Re", "Re", "Re", "Re", "Re", "Re", "Re", "Re", "Re", "Re", "Re", "Re", "Re", "Re", "Re", "Re", "Re", "Re", "Re", "Re", "Re", "Re", "Re", "Re", "Re", "Re", "Re", "Re", "Re", "Re", "Re", "Re", "Re", "Re", "Re", "Re", "Re", "Re"], "positions_angstrom": [[-6.729, 4.711, 5.5], [3.556, 4.711, 5.5], [-1.586, 4.711, 5.5], [-3.351, 7.705, 5.856], [-8.494, 7.705, 5.856], [1.791, 7.705, 5.856], [-3.371, 10.859, 5.553], [1.772, 4.626, 5.553], [-3.371, 4.626, 5.553], [-1.681, 7.628, 5.662], [-6.823, 7.628, 5.662], [-1.681, 1.396, 5.662], [-4.282, 6.294, 5.994], [-9.425, 6.294, 5.994], [0.86, 6.294, 5.994], [-0.928, 9.353, 5.992], [-6.071, 9.353, 5.992], [-0.928, 3.12, 5.992], [-0.912, 6.111, 6.153], [-6.055, 6.111, 6.153], [4.23, 6.111, 6.153], [-4.086, 9.188, 6.252], [1.057, 2.955, 6.252], [-4.086, 2.955, 6.252], [-6.168, 6.112, 7.959], [4.117, 6.112, 7.959], [-1.026, 6.112, 7.959], [-4.287, 9.37, 8.02], [0.855, 3.137, 8.02], [-4.287, 3.137, 8.02], [-4.254, 6.19, 8.099], [-9.396, 6.19, 8.099], [0.889, 6.19, 8.099], [-0.87, 9.458, 8.186], [-6.012, 9.458, 8.186], [-0.87, 3.225, 8.186], [-3.424, 10.778, 8.563], [1.718, 4.545, 8.563], [-3.424, 4.545, 8.563], [-1.612, 7.791, 8.671], [-6.755, 7.791, 8.671], [-1.612, 1.558, 8.671], [-6.813, 4.675, 8.729], [3.472, 4.675, 8.729], [-1.671, 4.675, 8.729], [-3.638, 7.921, 8.777], [-8.781, 7.921, 8.777], [1.504, 7.921, 8.777], [-6.662, 4.773, 10.487], [3.636, 4.834, 10.487], [-1.501, 4.793, 10.49], [-3.483, 7.778, 10.538], [-8.598, 7.791, 10.547], [1.687, 7.774, 10.544], [-3.514, 10.892, 10.624], [1.646, 4.676, 10.633], [-3.492, 4.655, 10.674], [-1.732, 7.662, 10.742], [-6.852, 7.654, 10.703], [-1.704, 1.448, 10.709], [-4.307, 6.351, 11.124], [-9.418, 6.37, 11.171], [0.86, 6.353, 11.147], [-0.924, 9.341, 11.205], [-6.12, 9.378, 11.178], [-0.901, 3.125, 11.229], [-0.887, 6.22, 11.286], [-6.052, 6.204, 11.273], [4.254, 6.25, 11.309], [-4.086, 9.193, 11.381], [1.131, 2.973, 11.43], [-4.072, 2.924, 11.431], [-6.282, 6.055, 13.018], [4.046, 6.203, 13.07], [-1.13, 6.129, 13.033], [-4.362, 9.365, 13.126], [0.945, 3.12, 13.196], [-4.259, 3.109, 13.186], [-9.253, 6.292, 13.259], [0.823, 6.277, 13.419], [-4.328, 6.243, 13.239], [-0.872, 9.438, 13.302], [-6.098, 9.629, 13.135], [-0.834, 3.269, 13.231], [-3.403, 10.712, 13.702], [1.687, 4.617, 13.786], [-3.454, 4.626, 13.571], [-1.896, 7.817, 13.495], [-6.705, 7.815, 13.657], [-1.703, 1.639, 13.734], [-6.809, 4.651, 13.941], [3.449, 4.793, 13.931], [-1.717, 4.686, 13.877], [-3.945, 7.899, 14.013], [-8.581, 8.018, 14.104], [1.526, 8.028, 14.216], [0.742, 7.15, 16.165], [2.411, 9.124, 16.201], [-0.369, 9.612, 16.25], [-3.071, 10.064, 16.235], [4.186, 11.274, 16.326], [1.45, 11.608, 16.234], [-1.288, 12.176, 16.285], [-4.115, 12.474, 16.321], [-6.762, 12.846, 16.291], [3.142, 13.728, 16.285], [0.481, 14.132, 16.022], [-2.505, 14.54, 16.115], [-5.156, 14.981, 16.27], [-0.647, 16.515, 16.298], [-3.43, 17.099, 16.136], [2.198, 7.622, 18.362], [3.91, 9.697, 18.421], [1.183, 10.117, 18.382], [-1.572, 10.536, 18.395], [5.67, 11.775, 18.445], [2.881, 12.199, 18.435], [0.181, 12.611, 18.397], [-2.61, 13.043, 18.415], [-5.345, 13.442, 18.441], [-0.523, 8.029, 18.386], [1.838, 14.687, 18.34], [-0.882, 15.057, 18.416], [-3.613, 15.521, 18.33], [-4.313, 10.938, 18.433], [-1.916, 17.574, 18.402], [0.726, 7.078, 20.677], [2.44, 9.156, 20.677], [-0.303, 9.571, 20.677], [-3.045, 9.987, 20.677], [4.154, 11.233, 20.677], [1.412, 11.649, 20.677], [-1.331, 12.064, 20.677], [-4.074, 12.48, 20.677], [-6.817, 12.896, 20.677], [3.126, 13.726, 20.677], [0.383, 14.142, 20.677], [-2.36, 14.558, 20.677], [-5.102, 14.973, 20.677], [-0.645, 16.635, 20.677], [-3.388, 17.051, 20.677], [2.212, 7.632, 22.902], [3.926, 9.71, 22.902], [1.183, 10.125, 22.902], [-1.56, 10.541, 22.902], [5.64, 11.787, 22.902], [2.897, 12.203, 22.902], [0.154, 12.618, 22.902], [-2.588, 13.034, 22.902], [-5.331, 13.45, 22.902], [-0.531, 8.048, 22.902], [1.869, 14.696, 22.902], [-0.874, 15.112, 22.902], [-3.617, 15.527, 22.902], [-4.302, 10.956, 22.902], [-1.903, 17.605, 22.902]]}, "structure_relaxed_by_DFT": {"cell_angstrom": [[5.143, 6.233, 0.0], [-10.285, 6.233, 0.0], [0.0, 0.0, 28.402]], "elements": ["O", "O", "O", "Al", "Al", "Al", "Li", "Li", "Li", "O", "O", "O", "O", "O", "O", "Li", "Li", "Li", "Al", "Al", "Al", "O", "O", "O", "O", "O", "O", "Al", "Al", "Al", "Li", "Li", "Li", "O", "O", "O", "O", "O", "O", "Li", "Li", "Li", "Al", "Al", "Al", "O", "O", "O", "O", "O", "O", "Al", "Al", "Al", "Li", "Li", "Li", "O", "O", "O", "O", "O", "O", "Li", "Li", "Li", "Al", "Al", "Al", "O", "O", "O", "O", "O", "O", "Al", "Al", "Al", "Li", "Li", "Li", "O", "O", "O", "O", "O", "O", "Li", "Li", "Li", "Al", "Al", "Al", "O", "O", "O", "Re", "Re", "Re", "Re", "Re", "Re", "Re", "Re", "Re", "Re", "Re", "Re", "Re", "Re", "Re", "Re", "Re", "Re", "Re", "Re", "Re", "Re", "Re", "Re", "Re", "Re", "Re", "Re", "Re", "Re", "Re", "Re", "Re", "Re", "Re", "Re", "Re", "Re", "Re", "Re", "Re", "Re", "Re", "Re", "Re", "Re", "Re", "Re", "Re", "Re", "Re", "Re", "Re", "Re", "Re", "Re", "Re", "Re", "Re", "Re"], "positions_angstrom": [[-6.729, 4.711, 5.5], [3.556, 4.711, 5.5], [-1.586, 4.711, 5.5], [-3.351, 7.705, 5.856], [-8.494, 7.705, 5.856], [1.791, 7.705, 5.856], [-3.371, 10.859, 5.553], [1.772, 4.626, 5.553], [-3.371, 4.626, 5.553], [-1.681, 7.628, 5.662], [-6.823, 7.628, 5.662], [-1.681, 1.396, 5.662], [-4.282, 6.294, 5.994], [-9.425, 6.294, 5.994], [0.86, 6.294, 5.994], [-0.928, 9.353, 5.992], [-6.071, 9.353, 5.992], [-0.928, 3.12, 5.992], [-0.912, 6.111, 6.153], [-6.055, 6.111, 6.153], [4.23, 6.111, 6.153], [-4.086, 9.188, 6.252], [1.057, 2.955, 6.252], [-4.086, 2.955, 6.252], [-6.168, 6.112, 7.959], [4.117, 6.112, 7.959], [-1.026, 6.112, 7.959], [-4.287, 9.37, 8.02], [0.855, 3.137, 8.02], [-4.287, 3.137, 8.02], [-4.254, 6.19, 8.099], [-9.396, 6.19, 8.099], [0.889, 6.19, 8.099], [-0.87, 9.458, 8.186], [-6.012, 9.458, 8.186], [-0.87, 3.225, 8.186], [-3.424, 10.778, 8.563], [1.718, 4.545, 8.563], [-3.424, 4.545, 8.563], [-1.612, 7.791, 8.671], [-6.755, 7.791, 8.671], [-1.612, 1.558, 8.671], [-6.813, 4.675, 8.729], [3.472, 4.675, 8.729], [-1.671, 4.675, 8.729], [-3.638, 7.921, 8.777], [-8.781, 7.921, 8.777], [1.504, 7.921, 8.777], [-6.658, 4.77, 10.482], [3.637, 4.831, 10.483], [-1.504, 4.778, 10.487], [-3.464, 7.773, 10.533], [-8.596, 7.787, 10.546], [1.682, 7.768, 10.544], [-3.502, 10.899, 10.621], [1.654, 4.664, 10.633], [-3.483, 4.634, 10.697], [-1.716, 7.654, 10.718], [-6.846, 7.652, 10.698], [-1.708, 1.441, 10.707], [-4.288, 6.344, 11.116], [-9.416, 6.366, 11.173], [0.867, 6.334, 11.136], [-0.937, 9.341, 11.23], [-6.091, 9.379, 11.155], [-0.905, 3.116, 11.238], [-0.887, 6.208, 11.272], [-6.037, 6.199, 11.252], [4.251, 6.244, 11.311], [-4.051, 9.199, 11.362], [1.13, 2.968, 11.42], [-4.086, 2.907, 11.437], [-6.254, 6.062, 12.988], [4.046, 6.194, 13.07], [-1.118, 6.107, 13.008], [-4.329, 9.393, 13.1], [0.945, 3.125, 13.186], [-4.275, 3.078, 13.202], [-9.275, 6.291, 13.242], [0.866, 6.249, 13.277], [-4.283, 6.201, 13.181], [-0.884, 9.465, 13.321], [-6.066, 9.628, 13.086], [-0.829, 3.246, 13.239], [-3.397, 10.739, 13.712], [1.706, 4.611, 13.754], [-3.431, 4.568, 13.578], [-1.834, 7.794, 13.551], [-6.717, 7.827, 13.505], [-1.751, 1.624, 13.696], [-6.807, 4.697, 13.935], [3.465, 4.76, 13.91], [-1.698, 4.678, 13.879], [-3.946, 7.899, 13.976], [-8.546, 8.022, 14.063], [1.44, 7.924, 14.164], [0.681, 7.155, 16.106], [2.392, 9.131, 16.321], [-0.406, 9.657, 16.302], [-3.107, 10.062, 16.3], [4.169, 11.323, 16.353], [1.434, 11.612, 16.267], [-1.275, 12.256, 16.332], [-4.151, 12.456, 16.382], [-6.81, 12.838, 16.34], [3.116, 13.76, 16.369], [0.465, 14.161, 15.899], [-2.566, 14.534, 16.013], [-5.233, 15.021, 16.317], [-0.703, 16.444, 16.341], [-3.444, 17.087, 16.183], [2.151, 7.623, 18.375], [3.874, 9.71, 18.42], [1.14, 10.144, 18.393], [-1.594, 10.561, 18.418], [5.627, 11.787, 18.424], [2.863, 12.21, 18.433], [0.156, 12.651, 18.386], [-2.657, 13.062, 18.408], [-5.387, 13.449, 18.435], [-0.55, 8.049, 18.392], [1.815, 14.713, 18.378], [-0.934, 15.053, 18.403], [-3.655, 15.53, 18.332], [-4.35, 10.943, 18.448], [-1.95, 17.573, 18.412], [0.698, 7.092, 20.707], [2.412, 9.17, 20.707], [-0.33, 9.585, 20.707], [-3.073, 10.001, 20.707], [4.127, 11.247, 20.707], [1.384, 11.663, 20.707], [-1.359, 12.078, 20.707], [-4.102, 12.494, 20.707], [-6.844, 12.91, 20.707], [3.098, 13.74, 20.707], [0.355, 14.156, 20.707], [-2.387, 14.572, 20.707], [-5.13, 14.987, 20.707], [-0.673, 16.649, 20.707], [-3.416, 17.065, 20.707], [2.184, 7.646, 22.932], [3.898, 9.724, 22.932], [1.155, 10.139, 22.932], [-1.587, 10.555, 22.932], [5.612, 11.801, 22.932], [2.87, 12.217, 22.932], [0.127, 12.632, 22.932], [-2.616, 13.048, 22.932], [-5.359, 13.464, 22.932], [-0.559, 8.062, 22.932], [1.841, 14.71, 22.932], [-0.902, 15.126, 22.932], [-3.644, 15.541, 22.932], [-4.33, 10.97, 22.932], [-1.93, 17.619, 22.932]]}, "notes_on_the_results": {"warnings": ["The ceramic's top, from which the height is taken, is at its highest O, and 0.44 Å above the bare face's. Of the atoms in its outer 1 Å, 5 of 12 O have risen by 0.14 to 0.44 Å, 4 of 6 Al have risen by 0.11 to 0.58 Å, 1 of 12 O has sunk by 0.17 Å and 3 of 6 Li have sunk by 0.11 to 0.20 Å. The rest have kept their heights within 0.1 Å.", "The film lies on a reconstruction that, when bare, is 0.44 J/m² above the other. The work to part assumes that the face has time to rebuild as it's bared, and would be 1.46 J/m² if it hadn't. A film that is laid cold may stay on the lower reconstruction, where it takes 0.66 J/m² to part.", "The face's reconstructions come from short searches, so the film or the bare face may prefer yet another."], "why_null": "work_to_part_by_PET_MAD_J_per_m2 wasn't calculated for the slabs that give the work to part."}, "run_times": ["search of a film's placings with PET-MAD (156 atoms): 198 s on 16 vCPUs (AMD EPYC).", "r²SCAN+rVV10 relaxation of a slab, 5 runs (60 to 156 atoms): 64 to 586 s each on 16 vCPUs (AMD EPYC, Intel Xeon).", "r²SCAN+rVV10 single point of a bare slab, 2 runs (96 atoms): 29 to 38 s each on 16 vCPUs (Intel Xeon).", "r²SCAN+rVV10 single point of a bare film in the DFT code, 2 runs (60 atoms): 35 to 52 s each on 16 vCPUs (AMD EPYC, Intel Xeon).", "r²SCAN+rVV10 single point of a joined cell, 2 runs (156 atoms): 74 to 98 s each on 16 vCPUs (Intel Xeon).", "r²SCAN+rVV10 single point of a crystal (16 atoms): 6 s on 16 vCPUs (Intel Xeon).", "HSE06 single point of a crystal (16 atoms): 14 s on 16 vCPUs (Intel Xeon).", "search of a film's placings with PET-MAD (156 atoms): 130 s on 16 vCPUs (AMD EPYC).", "r²SCAN+rVV10 relaxation of a joined cell (156 atoms): 1,078 s on 16 vCPUs (Intel Xeon).", "r²SCAN+rVV10 relaxation of a bare slab, 2 runs (96 atoms): 226 to 725 s each on 16 vCPUs (Intel Xeon).", "r²SCAN+rVV10 relaxation of a bare film in the DFT code, 2 runs (60 atoms): 241 to 513 s each on 16 vCPUs (AMD EPYC, Intel Xeon)."]}